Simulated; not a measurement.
{"formula": "Ni3RhGa4", "space_group": "I4/mmm", "property": "relaxed structure and formation energy", "method": {"name": "r²SCAN", "program": "dft", "known_error": "On magnetic metals in our tests, it missed measured formation enthalpies by 0.08 eV per atom and volumes by 2% on average. Its competing phases and elements may have used any of our builds. Put on one zero, their energies agreed within 0.13 meV per atom in nine of ten, but about one magnetic run in fifty ended in another state."}, "notes": ["A learned potential took the relaxation's first steps, and DFT finished it. No distortion of lower symmetry was looked for, except any that an order of spins or orbitals brings, so the crystal may be unstable against one.", "The hull is built from a list of measured and predicted phases of these elements, in the same method. Most of those were relaxed by a learned potential and then loosely by DFT, which in a few left the potential's cell as it was.", "In our tests the cohesive energies of 22 transition metals missed by 0.4 eV per atom on average, and a compound carries its elements' errors in proportion.", "The states at the Fermi level are averaged over about 0.1 eV.", "A label such as Ni1 counts that element's sites, in the structure's order.", "The formation energy is relative to ferromagnetic fcc Ni, fcc Rh and α-Ga.", "Our list of phases has no other structure of this formula, so none was compared."], "caution": "Some of these results are doubtful; see the notes after them.", "structure": {"cell": {"a": 4.002, "c": 12.409}, "sites": [["Ni", "2a", 0, 0, 0], ["Ni", "4e", 0, 0, 0.2554], ["Rh", "2b", 0, 0, 0.5], ["Ga", "8g", 0, 0.5, 0.1297]], "relaxed_in": "r²SCAN", "before_relaxation": {"source": "a calculated one from the Alexandria database", "space_group": "I4/mmm", "cell": {"a": 4.062, "c": 12.525}, "sites": [["Ni", "2a", 0, 0, 0], ["Ni", "4e", 0, 0, 0.2552], ["Rh", "2b", 0, 0, 0.5], ["Ga", "8g", 0, 0.5, 0.1292]]}}, "values": {"formation_energy_eV_per_atom": -0.423, "energy_above_hull_meV_per_atom": 60, "cohesive_energy_eV_per_atom": 4.27, "band_gap_eV": 0.0, "states_at_fermi_level_per_eV_per_atom": 0.46, "unenhanced_sommerfeld_coefficient_mJ_per_K2_per_mol_of_atoms": 1.07, "density_g_per_cm3": 9.32, "volume_Å3_per_atom": 12.42, "magnetic_order": "antiferromagnetic", "kind_of_order_is_decided_in_this_method": false, "net_moment_μB_per_formula_unit": 0.0, "dimensions_of_bonding": 3, "is_polar": false, "nearest_neighbours_Å": {"Ni–Ga": 2.46, "Rh–Ga": 2.57}, "neighbours": {"Ni1": "8 Ga at 2.57 Å and 4 Rh at 2.83 Å", "Ni2": "8 Ga (4 at 2.46 and 4 at 2.54 Å) and 4 Ni at 2.83 Å", "Rh": "8 Ga at 2.57 Å and 4 Ni at 2.83 Å", "Ga": "6 Ni (2 at 2.46, 2 at 2.54 and 2 at 2.57 Å), 2 Rh at 2.57 Å and 4 Ga at 2.83 Å"}, "lowest_mixture_of_other_formulas": [{"formula": "NiGa", "space_group": "P6/mmm", "share_of_atoms": 0.75, "formation_energy_eV_per_atom": -0.402, "structure_is_by_analogy": true}, {"formula": "RhGa", "space_group": "Pm-3m", "share_of_atoms": 0.25, "formation_energy_eV_per_atom": -0.727, "structure_is_from": "the Materials Project"}], "energy_above_that_mixture_meV_per_atom": 60}, "notes_on_the_results": {"notes": ["The NiGa in the mixture lies 41 meV per atom below a measured form, which is in space group Pm-3m (COD 1523760).", "The magnetic order is undecided, since the lowest states are too close to rank with confidence. Only some starts reach its moments, and DFT often gives such a metal moments that the real one lacks, so this one's may not be real."]}, "run_times": {"relaxation_and_ground_state": ["The learned potential PET-OMat, first guess at the structure, which DFT may not use (8 atoms): 9 s on 4 vCPUs (Intel Xeon).", "r²SCAN single point, 8 runs: from 10 s (8 atoms, 288 k-points, light settings) to 88 s (16 atoms, 144 k-points, spin-polarised, light settings) on 4 vCPUs (Intel Xeon), summing to 3.9 min.", "r²SCAN single point, 2 runs (16 atoms, spin-polarised): 9 s (432 k-points) and 11 s (144 k-points, light settings) on 16 vCPUs (AMD EPYC).", "r²SCAN relaxation, 4 runs: from 11 s to 27 s (both of those: 8 atoms, 400 k-points, spin-polarised, 9 steps) on 16 vCPUs, summing to 73 s.", "r²SCAN single point with band energies (16 atoms, 432 k-points, bands at 115 k-points, spin-polarised): 20 s on 16 vCPUs (AMD EPYC).", "Together these used 46 vCPU-minutes."]}}